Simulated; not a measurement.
{"material": "amorphous Sb₃₅Te₃₇Se₂₈", "family": "selector and phase-change alloys", "design": {"base": "Sb", "second": "Te", "second_percent": 37, "third": "Se", "third_percent": 28, "fourth": null, "fourth_percent": 0}, "nominal_atomic_percent": {"Sb": 35.0, "Se": 28.0, "Te": 37.0}, "method": "One cell of this glass, which learned potentials quenched from the melt and DFT then relaxed. One cell's values scatter about the glass's. The melts were cooled under a load, which was chosen to bring six trial glasses near their measured densities. So fast a quench leaves more disorder than a real glass has, and the composition may really crystallise or unmix. VASP then calculated the cells in r²SCAN+rVV10 at one k-point, without spin. A cell counts as relaxed if no force is over 0.15 eV/Å. A learned potential proposes how the ions follow a strain or a field, and directions in which it slides are pinned. That can leave one cell's modulus a fifth too high. The moduli are Voigt's averages, an upper bound. Neighbours are counted within 0.4 Å of the sum of their covalent radii but not across four-membered rings, and their means are over the atoms. The mean bond length averages each kind of bond's median. The formation energy is from the elements' crystals and molecules, whose runs had their own cutoff and k-meshes, with no correction. The electrons' responses are plain r²SCAN's. The spectrum is of independent electrons on a finer mesh, with the empty bands raised by HSE06's shift. Tauc's line is fitted where α is 100,000 to 400,000 per cm. The index is at 1550 nm, from that spectrum alone. The index leaves out the defects' absorption, below the Tauc gap or under 0.25 eV in r²SCAN. A nearly gapless cell's index can be a fifth from the others'.", "check_against_measurements": {"summary": "Against measurements on chalcogenide films and glasses, this method's mean error, and its root-mean-square error in a change, were: density 3% low and 4% (32 cases, and 1 with no value); Young's modulus 14% low and 20% (32 cases); index 7% high and 11% (18 cases); dielectric constant κ 4% high and 24% (8 cases, and 2 with no value); Tauc gap 22% low and 29% (27 cases). Over amorphous materials of all sorts, they were 1% high and 2% for 50 bond lengths, and 1% high and 13% for 53 coordination numbers. Between like materials the Tauc gap did no better than predicting no change. There were too few cases to judge dielectric constant κ. No formation energy or thermal conductivity was compared.", "properties": {"density": {"bar": "met", "least_change_taken_as_resolved": "10%"}, "Young's modulus": {"bar": "missed, with an error in a change of 20%, against a bar of 13% and 44% for predicting no change", "least_change_taken_as_resolved": "22%"}, "refractive index": {"bar": "missed, with an error in a change of 11%, against a bar of 3.5% and 22% for predicting no change", "least_change_taken_as_resolved": "13%"}, "mean bond length": {"bar": "missed, with an error in a change of 2.7% among films, against a bar of 2% and 22% for predicting no change", "least_change_taken_as_resolved": "4%"}, "mean coordination number": {"bar": "missed, with an error in a change of 13% (15% among films), against a bar of 10% and 69% for predicting no change", "least_change_taken_as_resolved": "17%"}}, "failed": {"Tauc gap, between like materials": "an error in a change of 29%, against a bar of 9% and 24% for predicting no change"}}, "atoms_in_the_cell": {"Sb": 34, "Se": 27, "Te": 36}, "density_g_per_cm3": 5.603, "youngs_modulus_gpa": 23.242, "mean_coordination": 2.557, "mean_bond_length_angstrom": 2.785, "formation_energy_ev_per_atom": -0.073, "refractive_index": 4.368, "tauc_gap_ev": 0.91, "bulk_modulus_gpa": 17.634, "shear_modulus_gpa": 9.076, "hse06_gap_between_levels_at_gamma_ev": 0.349, "failures": ["It gave no response to a field. Its gap in r²SCAN is under 0.25 eV, which is too narrow for a finite field."], "structure_from_the_learned_potential": {"cubic_cell_side_angstrom": 14.631, "positions_angstrom": {"Sb": [[4.825, 12.438, 13.266], [6.264, 3.93, 4.141], [12.526, 6.36, 7.916], [3.492, 7.628, 13.206], [3.123, 9.662, 5.945], [1.613, 4.472, 10.623], [8.176, 10.262, 11.839], [12.314, 9.779, 11.477], [13.641, 9.242, 3.664], [0.178, 9.084, 14.449], [2.014, 3.246, 5.168], [1.614, 9.114, 10.244], [4.664, 1.088, 1.74], [13.326, 10.089, 7.36], [10.775, 2.087, 11.76], [8.131, 6.532, 7.762], [13.16, 13.174, 4.517], [0.258, 2.127, 1.416], [10.116, 6.29, 11.039], [3.411, 0.86, 11.062], [6.798, 12.439, 6.759], [3.546, 3.57, 13.954], [10.917, 13.129, 13.454], [1.346, 13.424, 0.477], [9.265, 1.823, 7.875], [3.917, 5.454, 7.529], [6.737, 8.94, 4.559], [13.655, 2.84, 8.601], [13.462, 5.326, 1.681], [2.226, 12.874, 8.859], [9.916, 10.836, 5.151], [7.184, 14.505, 10.524], [8.615, 2.136, 1.741], [7.089, 7.773, 0.457]], "Se": [[8.576, 2.718, 4.302], [3.815, 13.107, 1.338], [5.25, 8.113, 6.562], [1.54, 1.295, 13.909], [1.444, 4.97, 13.219], [3.597, 7.372, 10.587], [8.72, 13.86, 8.446], [11.596, 12.313, 6.545], [9.172, 0.459, 13.016], [0.421, 2.082, 10.64], [13.022, 4.89, 10.132], [8.309, 12.969, 4.736], [10.91, 8.095, 9.111], [5.264, 0.479, 12.885], [8.093, 6.559, 4.6], [6.502, 3.614, 1.348], [2.634, 3.159, 7.749], [5.486, 9.339, 13.508], [3.354, 5.5, 5.02], [0.729, 11.006, 1.956], [11.359, 4.383, 2.909], [5.154, 5.737, 13.704], [13.241, 11.058, 13.556], [4.042, 3.421, 11.052], [1.042, 0.177, 2.889], [0.304, 10.992, 5.545], [3.572, 10.717, 8.351]], "Te": [[13.054, 0.043, 12.44], [10.422, 8.235, 13.049], [14.404, 0.464, 6.594], [5.253, 7.49, 2.579], [4.749, 1.478, 4.595], [11.68, 8.162, 5.442], [8.305, 10.175, 7.522], [14.368, 7.577, 11.9], [7.378, 6.747, 10.513], [14.348, 5.079, 5.396], [5.025, 0.448, 8.743], [11.143, 0.343, 3.462], [1.86, 7.124, 1.723], [10.018, 4.367, 13.72], [12.28, 0.381, 0.805], [12.762, 2.876, 4.504], [10.245, 4.728, 7.143], [2.187, 13.906, 6.167], [11.654, 0.802, 9.041], [7.94, 11.919, 14.16], [2.979, 9.626, 2.235], [8.278, 2.855, 10.3], [6.056, 11.779, 10.566], [11.916, 11.281, 2.678], [2.479, 3.965, 2.046], [12.483, 7.949, 1.184], [0.762, 7.799, 7.892], [4.827, 11.53, 4.652], [10.292, 11.911, 10.808], [9.422, 7.124, 2.51], [6.481, 4.188, 7.277], [8.612, 9.931, 1.524], [14.247, 11.882, 9.498], [12.778, 4.458, 13.677], [2.178, 12.085, 12.383], [7.123, 14.365, 1.811]]}}, "structure_relaxed_by_dft": {"cubic_cell_side_angstrom": 14.767, "positions_angstrom": {"Sb": [[4.886, 12.421, 13.484], [6.217, 3.92, 4.058], [12.824, 6.683, 7.833], [3.581, 7.805, 13.235], [3.301, 9.725, 5.775], [1.637, 4.542, 10.797], [8.253, 10.356, 11.95], [12.516, 9.891, 11.476], [13.872, 9.446, 3.723], [0.115, 9.13, 14.58], [1.962, 3.305, 5.355], [1.649, 9.211, 10.183], [4.513, 0.922, 1.385], [13.446, 10.47, 7.28], [10.552, 2.181, 12.097], [8.08, 6.304, 7.664], [13.395, 13.533, 4.53], [14.68, 1.886, 1.577], [10.326, 6.486, 10.878], [3.384, 0.86, 11.346], [6.708, 12.497, 6.606], [3.548, 3.867, 14.13], [10.956, 13.163, 13.429], [1.18, 13.335, 0.283], [9.292, 1.901, 8.151], [4.07, 5.317, 7.727], [7.043, 8.919, 4.59], [13.812, 2.899, 8.708], [13.445, 5.35, 1.707], [2.448, 12.926, 8.825], [10.035, 11.113, 5.162], [7.207, 14.547, 10.724], [8.516, 1.928, 1.901], [7.31, 7.756, 0.403]], "Se": [[8.456, 2.624, 4.427], [3.55, 13.195, 1.424], [5.321, 8.105, 6.443], [1.464, 1.187, 14.357], [1.398, 5.114, 13.384], [3.631, 7.499, 10.647], [8.565, 14.125, 8.468], [11.657, 12.407, 6.75], [9.168, 0.371, 13.366], [0.361, 2.228, 10.858], [13.377, 5.145, 10.022], [8.523, 13.34, 4.966], [11.16, 8.38, 9.15], [5.287, 0.417, 13.106], [8.446, 6.608, 4.741], [6.561, 3.534, 1.336], [2.627, 3.108, 7.861], [5.612, 9.412, 13.628], [3.351, 5.585, 5.302], [1.032, 10.665, 1.814], [11.395, 4.521, 3.071], [5.221, 5.837, 13.628], [13.395, 11.085, 13.744], [4.041, 3.398, 11.219], [0.696, 14.668, 3.03], [0.375, 11.236, 5.475], [3.765, 10.769, 8.192]], "Te": [[13.103, 0.109, 12.65], [10.609, 8.352, 13.021], [0.014, 0.642, 6.695], [5.59, 7.268, 2.631], [4.492, 1.583, 4.381], [11.731, 8.436, 5.527], [8.308, 10.234, 7.358], [14.464, 7.707, 11.699], [7.591, 7.007, 10.406], [14.383, 5.105, 5.73], [5.007, 0.419, 9.027], [11.291, 0.502, 3.566], [1.525, 7.012, 2.22], [10.066, 4.444, 13.865], [12.252, 0.619, 0.719], [12.783, 2.924, 4.618], [10.489, 4.84, 7.598], [2.342, 14.026, 6.211], [11.783, 0.897, 9.08], [8.047, 11.958, 14.348], [3.444, 9.134, 2.215], [8.181, 2.884, 10.586], [5.998, 11.845, 10.784], [12.268, 11.56, 2.716], [2.955, 4.695, 2.076], [12.577, 8.061, 1.307], [0.831, 7.954, 7.771], [5.063, 11.508, 4.385], [10.294, 12.121, 10.837], [9.539, 7.037, 2.42], [6.531, 3.873, 7.311], [8.784, 9.916, 1.5], [14.498, 12.069, 9.444], [12.838, 4.597, 13.789], [2.221, 12.149, 12.55], [6.861, 14.349, 2.114]]}}, "run_times": ["melt and quench on a learned NEP in LAMMPS, and an anneal on PET-MAD-S 1.6, 6 runs (97 to 103 atoms): 921 to 1,002 s each on 4 vCPUs (AMD EPYC).", "r²SCAN+rVV10 relaxation in VASP, 5 runs (97 to 103 atoms): 1,165 to 2,730 s each on 16 vCPUs (AMD EPYC, Intel Xeon).", "a step, with no result, 3 runs: 90 to 110 s each on 16 vCPUs (AMD EPYC, Intel Xeon).", "r²SCAN+rVV10 elastic constants in VASP, 5 runs (97 to 103 atoms): 890 to 1,659 s each on 16 vCPUs (AMD EPYC, Intel Xeon).", "HSE06 levels in VASP, 3 runs (97 to 103 atoms): 170 to 261 s each on 16 vCPUs (AMD EPYC, Intel Xeon).", "r²SCAN optical spectrum in VASP, 3 runs (97 to 103 atoms): 446 to 764 s each on 16 vCPUs (AMD EPYC, Intel Xeon)."]}